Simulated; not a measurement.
{"formula": "GaTi4Se8", "space_group": "R-3m", "property": "magnetic ground state among collinear orders", "method": {"name": "r²SCAN", "program": "dft", "known_error": "On metals with no moment on V to Ni or in an f shell in our tests, it told rightly whether a magnet has a net moment or is an antiferromagnet in 4 of 7, gave moments to 7 of 18 that have no magnetic order, and made weak magnets' moments several times too large. Its competing phases and elements may have used any of our builds. Put on one zero, their energies agreed within 0.13 meV per atom in nine of ten, but about one magnetic run in fifty ended in another state."}, "notes": ["The moments are spins alone, and a site's is that within a sphere whose radius is about 0.4 of its atom's shortest bond.", "A label such as Ti1 counts that element's sites, in the structure's order.", "The polarisation is averaged over about 0.1 eV."], "caution": "Some of these results are doubtful; see the notes after them.", "structure": {"cell": {"a": 7.15, "c": 20.343}, "sites": [["Ga", "3a", 0, 0, 0], ["Ti", "3b", 0, 0, 0.5], ["Ti", "9d", 0.5, 0, 0.5], ["Se", "6c", 0, 0, 0.2409], ["Se", "18h", 0.1668, 0.8332, 0.5756]], "relaxed_in": "r²SCAN", "starting_structure": "a calculated one from the Alexandria database"}, "values": {"magnetic_order": "ferromagnetic", "kind_of_order_is_decided_in_this_method": false, "net_moment_μB_per_formula_unit": 0.41, "magnetisation_T": 0.016, "site_moments_μB": {"Ti1": 0.19, "Ti2": 0.07}, "spin_polarisation_at_fermi_level_percent": 20, "list_of_orders": [{"order": "parallel spins", "energy_meV_per_magnetic_atom": 0}, {"order": "spins opposed in all of the Ti1–Ti1 pairs at 7.94 Å", "energy_meV_per_magnetic_atom": 0.1}, {"order": "no moments", "energy_meV_per_magnetic_atom": 8.6}]}, "ground_state": {"method": "r²SCAN", "program": "dft", "energy_above_hull_meV_per_atom": 41}, "notes_on_the_results": {"notes": ["By their coarse meshes of k-points, the list's energies can be several meV off.", "Another structure of this formula, one built by analogy with a form of GaTi₄S₈, in space group F-43m, lies 41 meV per atom below the crystal.", "The magnetic order is undecided, since the lowest states are too close to rank with confidence. One of them has opposed spins and no net moment, and the values are for another. DFT often gives a metal weak moments that the real one lacks, so this one's may not be real.", "This is the lowest state found from seven collinear starts. The list's distances and energies, per magnetic atom, are from rougher runs with fewer k-points, on the structure relaxed from parallel spins. With the full k-points, and relaxed only where that promised a gain, the best other state lies 0.1 meV per magnetic atom higher. The atoms that count as magnetic here are 1/4 of the Ti."]}}